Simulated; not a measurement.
{"formula": "GaGeTe3", "space_group": "Cmc2_1", "property": "lattice thermal conductivity", "of": {"temperature_K": 300}, "method": {"name": "harmonic phonons by finite displacements in r²SCAN+rVV10", "program": "Our DFT code for the forces and phonopy 4.13 for the interpolation, with our own scripts for the force constants and sums", "known_error": "In our tests of r²SCAN, 11 of 136 crystals with a measured structure had an imaginary mode, and in 7 crystals whose lowest mode was at 20i to 73i cm⁻¹, VASP's lay within 9 cm⁻¹ of it."}, "notes": ["The electrons are smeared by 0.15 eV, which weakens any anomaly that comes from the Fermi surface.", "In a metal an imaginary mode can depend on the functional: in our test on a compound without moments, one of about 70i cm⁻¹ in r²SCAN was a real 75 in PBEsol.", "The k-points can move a metal's low modes far: in our tests a denser mesh raised one by half in one metal, and made a large imaginary one real in another.", "Wavevectors q are in the reciprocal axes of the conventional cell. After ≡ comes the shortest equivalent one.", "The values leave out spin–orbit coupling."], "structure": {"cell": {"a": 4.066, "b": 21.226, "c": 6.875}, "sites": [["Ga", "4a", 0, 0.123, 0], ["Ge", "4a", 0, 0.3356, 0.0663], ["Te", "4a", 0, 0.0975, 0.3694], ["Te", "4a", 0, 0.2297, 0.8081], ["Te", "4a", 0, 0.4383, 0.3393]], "relaxed_in": "r²SCAN+rVV10", "starting_structure": "a calculated one from the Alexandria database"}, "values": {"conductivity_W_per_m_K": null}, "ground_state": {"method": "r²SCAN+rVV10", "program": "our DFT code", "energy_above_hull_meV_per_atom": 72, "magnetic_order": "none"}, "notes_on_the_results": {"notes": ["No conductivity was calculated, since the Boltzmann equation needs every phonon to be real.", "There are imaginary modes at 1 of the 6 wavevectors that were calculated. The lowest calculated mode is 10i cm⁻¹ at the zone-boundary point q = (1, 0, 0) ≡ (0, 1, 0). It has 71% of its kinetic energy on Te and 23% on Ge, and moves the atoms mostly along a. So the crystal, as calculated, would probably distort at 0 K, unless zero-point motion prevents it. Heat can make such a structure stable, which harmonic phonons can't show."]}, "run_times": {"this_property": ["Our DFT code, r²SCAN+rVV10 single point, 92 runs: from 15 s (10 atoms, 224 k-points) to 3.8 min (20 atoms, 240 k-points) on 16 vCPUs, summing to 69 min.", "phonopy, phonon spectrum and thermal properties from given force constants (10 atoms): 2 s on 4 vCPUs (AMD EPYC).", "phonopy, phonon density of states from given force constants (10 atoms): 1 s on 4 vCPUs (AMD EPYC).", "Together these used 18 vCPU-hours."]}}